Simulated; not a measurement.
{"material": "amorphous SiO₂/largely crystalline HfO₂ with an oxide layer of 50% In and 50% Sr", "family": "dipole layers between amorphous silica and largely crystalline hafnia", "design": {"dopant": "Sr", "codopant": "In", "share": 50}, "added_cations_1e14_per_cm2": {"In": 3.63, "Sr": 3.63}, "method": "Learned potentials made this structure. NEP89 quenched the two films, and PET-MAD relaxed them, and then, with every mass set to 25 u, melted the middle of the stack at 5000 K, held it at 3200 K for 4.5 ps, cooled it to 1400 K in 9 ps and then to 100 K, and relaxed it. r²SCAN at 500 eV (PAW, Γ point, dipole correction) then relaxed it for up to 12 steps, towards 0.12 eV/Å. Atoms tagged 0 stayed where the potentials put them, and those tagged 2 moved as one body. The undoped stacks' and crystalline oxides' values were calculated beforehand in the DFT code, with the same PAW files. A threshold shift is the vacuum step of a blank, which is the same stack with a layer of HfO₂, less this stack's.", "check_against_measurements": "This method missed its check: for six elements, differences between mean shifts were 0.32 V off, where 0.25 was allowed and predicting no change gives 0.44. That supports a large change's direction, and not its size. The other quantities are unchecked. No measured shift was compared for In. Measured with Sr alone, in other stacks: the most negative of five caps of unknown dose (Kirsch et al., Applied Physics Letters, 2008), whose shifts were 0.25 to 0.6 V in size (Sivasubramani et al., VLSI Symposium 2007).", "limits": "There is no silicon channel, gate metal or fixed charge, and the layer was put at the interface by hand. The potentials have no explicit long-range electrostatics. PET-MAD's energies favour large dipoles more than r²SCAN's do, so it probably exaggerates differences between layers. The slab's free faces can set its gap. The melt's height is fixed by an assumed volume for each oxide, which the added thickness mostly repeats.", "note": "This is one small glass. Its step scatters from glass to glass by 0.6 to 1.2 V, depending on the layer, so only the mean of many is a prediction. A state's shares are as the DFT code divides it among the atoms, and another division would give other shares.", "zero_of_the_shifts": "The blank only adds HfO₂ to HfO₂, which should shift nothing, yet its vacuum step lies 0.26 ± 0.05 V from that of the stack with no layer, for an unknown cause. So the zero of these shifts is unsure by about that much, and those from the blank were mostly more negative than the measured ones.", "threshold_shift_of_all_cells_V": {"mean": -0.814, "standard_error": 0.07, "cells": 127, "mean_from_the_stack_with_no_layer": -0.549}, "r2SCAN": {"vacuum_step_hafnia_less_silica_eV": 0.231, "slab_gap_eV": 3.243, "highest_filled_state_shares": {"Si": 0.0, "O": 0.95, "Hf": 0.03, "In": 0.01, "Sr": 0.02}, "lowest_empty_state_shares": {"Si": 0.06, "O": 0.6, "Hf": 0.03, "In": 0.26, "Sr": 0.05}, "threshold_shift_V": -1.77, "largest_force_left_eV_per_angstrom": 0.107, "dopants": {"In": {"effective_coordination_number": 4.62, "oxygen_bond_angstrom": 2.114, "share_of_its_oxygens_on_Si": 0.28, "share_of_its_oxygens_on_Hf": 0.67}, "Sr": {"effective_coordination_number": 4.63, "oxygen_bond_angstrom": 2.501, "share_of_its_oxygens_on_Si": 0.56, "share_of_its_oxygens_on_Hf": 0.5}}, "Si_O_Si_bridges": 43, "oxygens_on_one_Si": 10, "O_O_bonds": 0}, "structure_from_the_learned_potentials": {"cell_angstrom": [10.5, 10.5, 30.0], "elements": "Si O Si O O O O Si Si Si O Si Si O O O O O Si O O O Si Si O O Si O O Si Si O Si O O O O O Si O O Si O O O O O Si Si O O O O Si Si O O O O O O Si Si O O O O Si O Si O O O Hf Hf O Hf Hf O Hf Hf O O O O O O O O O Hf Hf Hf O O O O O O O Hf Hf Hf Hf O O O O Hf O O O Hf O O Hf O O O O O Hf O O O O O Hf O O O O Hf O Hf Hf Hf Hf O O O O O Hf In Sr In O O Sr O O O O Sr O Sr O O In In O", "tags": "111110010000110110011101010101100001001110000101001011000001110010111011222111211211211111222111121211121212111112122212112122121112111112111221111111111111111111", "positions_angstrom": [[6.364, 6.895, 10.021], [1.198, 9.108, 12.115], [1.77, 4.522, 10.957], [3.505, 1.728, 12.601], [7.259, 0.384, 10.282], [4.228, 0.771, 6.384], [3.615, 0.023, 8.738], [10.097, 6.372, 10.485], [8.544, 1.323, 6.5], [1.654, 8.799, 7.004], [7.317, 7.693, 6.481], [6.32, 3.353, 6.536], [7.675, 4.6, 11.428], [7.159, 1.331, 17.546], [10.498, 6.438, 8.925], [6.648, 5.892, 11.28], [7.119, 3.343, 10.501], [3.289, 8.769, 6.835], [4.272, 9.977, 7.353], [6.651, 8.421, 10.466], [1.695, 2.688, 14.565], [9.028, 5.188, 10.732], [1.027, 1.058, 6.215], [5.829, 3.109, 9.541], [3.034, 5.487, 8.401], [4.677, 2.206, 10.246], [7.544, 6.204, 7.123], [3.508, 1.872, 17.709], [8.376, 9.32, 8.364], [3.784, 1.134, 11.065], [8.123, 9.878, 13.708], [3.107, 3.1, 7.51], [0.102, 6.146, 7.345], [7.594, 2.522, 5.951], [7.888, 10.376, 6.084], [9.365, 10.072, 12.67], [9.104, 5.886, 6.816], [1.35, 9.315, 8.546], [2.655, 2.991, 13.292], [9.88, 10.372, 10.22], [9.648, 7.833, 11.053], [2.081, 4.222, 8.045], [1.308, 1.248, 7.82], [0.946, 4.78, 7.038], [2.177, 1.953, 5.437], [0.918, 5.856, 11.262], [8.712, 1.345, 8.144], [6.351, 9.835, 11.174], [7.343, 9.203, 7.084], [6.665, 4.953, 6.543], [5.93, 9.402, 16.115], [1.139, 9.95, 5.957], [4.792, 10.349, 11.305], [4.041, 5.557, 9.633], [8.544, 0.18, 9.268], [5.803, 9.532, 7.476], [6.145, 2.661, 8.014], [0.892, 7.412, 6.695], [7.179, 6.339, 8.702], [7.877, 4.102, 12.933], [1.444, 3.824, 9.511], [10.229, 9.317, 11.486], [2.012, 0.276, 8.932], [4.918, 3.121, 5.699], [3.308, 5.042, 10.977], [10.025, 1.533, 5.855], [2.259, 0.88, 10.45], [2.017, 9.661, 16.539], [5.233, 4.564, 9.298], [3.613, 2.255, 6.21], [4.753, 6.989, 9.755], [6.79, 9.7, 12.742], [1.989, 9.666, 22.714], [8.995, 7.995, 23.845], [0.256, 5.558, 22.236], [0.121, 6.186, 20.288], [8.987, 2.652, 21.644], [8.841, 2.716, 17.605], [9.005, 4.569, 22.742], [3.626, 5.413, 18.481], [5.342, 8.051, 20.103], [7.246, 6.75, 23.972], [8.818, 1.862, 19.573], [8.538, 7.202, 18.089], [5.494, 1.602, 23.419], [7.241, 3.836, 16.881], [7.304, 8.934, 20.391], [3.759, 6.357, 20.307], [10.414, 1.019, 21.414], [3.905, 1.134, 21.46], [3.736, 0.267, 23.252], [7.238, 0.266, 23.263], [5.493, 8.003, 23.838], [2.476, 4.064, 19.464], [2.492, 0.397, 15.582], [3.832, 3.617, 21.383], [8.453, 8.755, 14.823], [3.748, 9.189, 24.555], [6.564, 6.439, 16.189], [8.996, 1.599, 23.435], [0.088, 0.558, 19.396], [1.616, 2.054, 16.676], [7.155, 0.39, 19.518], [3.756, 5.561, 22.235], [3.421, 8.916, 20.166], [1.995, 1.603, 23.417], [9.198, 4.636, 18.183], [1.984, 7.096, 22.038], [7.094, 5.675, 17.972], [8.814, 10.043, 18.382], [3.848, 5.858, 16.444], [5.644, 1.9, 19.601], [2.124, 2.632, 21.512], [5.506, 4.575, 22.732], [5.472, 9.85, 19.047], [0.235, 0.265, 23.262], [5.486, 7.095, 22.032], [3.746, 6.748, 23.975], [7.277, 6.247, 20.187], [0.241, 9.185, 24.563], [5.292, 7.066, 18.356], [4.808, 7.78, 16.3], [7.235, 9.188, 24.563], [0.978, 8.743, 15.693], [2.005, 4.573, 22.733], [0.246, 6.744, 23.981], [7.283, 1.089, 21.45], [7.261, 5.559, 22.234], [0.253, 3.642, 20.989], [1.765, 6.459, 18.439], [1.589, 4.16, 16.927], [5.495, 9.668, 22.703], [5.477, 2.581, 17.496], [0.228, 8.923, 19.95], [0.664, 4.596, 18.909], [8.856, 7.745, 19.961], [5.547, 2.638, 21.627], [1.992, 7.998, 23.843], [7.283, 3.65, 21.21], [9.964, 2.116, 16.079], [1.901, 1.205, 20.033], [8.999, 7.092, 22.037], [8.989, 9.662, 22.717], [1.843, 7.694, 20.062], [1.868, 8.122, 13.84], [4.763, 0.33, 14.538], [7.827, 10.055, 16.486], [3.228, 8.832, 17.215], [3.594, 4.223, 13.739], [5.996, 4.51, 14.65], [1.001, 6.299, 14.338], [0.376, 2.475, 18.374], [3.83, 8.148, 14.53], [5.156, 2.479, 15.582], [9.63, 2.387, 13.752], [1.552, 3.422, 12.128], [9.743, 7.068, 15.949], [7.891, 0.732, 14.559], [1.202, 0.07, 17.667], [3.741, 0.488, 19.378], [2.361, 5.108, 15.242], [5.362, 4.409, 18.426]]}, "structure_after_r2SCAN": {"cell_angstrom": [10.5, 10.5, 30.0], "elements": "Si O Si O O O O Si Si Si O Si Si O O O O O Si O O O Si Si O O Si O O Si Si O Si O O O O O Si O O Si O O O O O Si Si O O O O Si Si O O O O O O Si Si O O O O Si O Si O O O Hf Hf O Hf Hf O Hf Hf O O O O O O O O O Hf Hf Hf O O O O O O O Hf Hf Hf Hf O O O O Hf O O O Hf O O Hf O O O O O Hf O O O O O Hf O O O O Hf O Hf Hf Hf Hf O O O O O Hf In Sr In O O Sr O O O O Sr O Sr O O In In O", "tags": "111110010000110110011101010101100001001110000101001011000001110010111011222111211211211111222111121211121212111112122212112122121112111112111221111111111111111111", "positions_angstrom": [[6.348, 6.906, 10.004], [1.18, 9.124, 11.954], [1.733, 4.53, 10.914], [3.454, 1.755, 12.535], [7.249, 0.398, 10.26], [4.228, 0.771, 6.384], [3.615, 0.023, 8.738], [10.081, 6.375, 10.476], [8.544, 1.323, 6.5], [1.654, 8.799, 7.004], [7.317, 7.693, 6.481], [6.32, 3.353, 6.536], [7.669, 4.614, 11.397], [6.948, 1.338, 17.284], [10.498, 6.438, 8.925], [6.653, 5.913, 11.262], [7.124, 3.36, 10.46], [3.289, 8.769, 6.835], [4.272, 9.977, 7.353], [6.617, 8.447, 10.372], [1.566, 2.744, 14.43], [9.035, 5.172, 10.714], [1.027, 1.058, 6.215], [5.822, 3.126, 9.53], [3.034, 5.487, 8.401], [4.663, 2.233, 10.218], [7.544, 6.204, 7.123], [3.268, 1.943, 17.468], [8.376, 9.32, 8.364], [3.764, 1.158, 11.024], [8.058, 9.79, 13.634], [3.107, 3.1, 7.51], [0.102, 6.146, 7.345], [7.594, 2.522, 5.951], [7.888, 10.376, 6.084], [9.309, 10.008, 12.606], [9.104, 5.886, 6.816], [1.35, 9.315, 8.546], [2.569, 3.0, 13.193], [9.878, 10.398, 10.186], [9.582, 7.828, 10.998], [2.081, 4.222, 8.045], [1.308, 1.248, 7.82], [0.946, 4.78, 7.038], [2.177, 1.953, 5.437], [0.922, 5.885, 11.23], [8.712, 1.345, 8.144], [6.314, 9.838, 11.116], [7.343, 9.203, 7.084], [6.665, 4.953, 6.543], [5.76, 9.389, 15.92], [1.139, 9.95, 5.957], [4.766, 10.376, 11.252], [4.035, 5.556, 9.631], [8.544, 0.18, 9.268], [5.803, 9.532, 7.476], [6.145, 2.661, 8.014], [0.892, 7.412, 6.695], [7.179, 6.339, 8.702], [7.828, 4.086, 12.888], [1.402, 3.829, 9.473], [10.188, 9.305, 11.419], [2.012, 0.276, 8.932], [4.918, 3.121, 5.699], [3.284, 5.008, 10.942], [10.025, 1.533, 5.855], [2.239, 0.915, 10.419], [1.786, 9.709, 16.314], [5.236, 4.583, 9.28], [3.613, 2.255, 6.21], [4.736, 6.989, 9.756], [6.73, 9.642, 12.664], [1.707, 9.735, 22.441], [8.713, 8.063, 23.571], [-0.026, 5.627, 21.963], [-0.166, 6.263, 20.015], [8.696, 2.727, 21.383], [8.601, 2.774, 17.332], [8.722, 4.637, 22.468], [3.337, 5.431, 18.237], [5.067, 8.116, 19.851], [6.964, 6.818, 23.699], [8.534, 1.952, 19.306], [8.226, 7.325, 17.823], [5.211, 1.671, 23.146], [6.969, 3.875, 16.678], [7.017, 8.998, 20.162], [3.474, 6.416, 20.028], [10.129, 1.097, 21.145], [3.629, 1.214, 21.186], [3.454, 0.336, 22.978], [6.955, 0.335, 22.99], [5.21, 8.072, 23.565], [2.18, 4.116, 19.257], [2.247, 0.432, 15.341], [3.565, 3.693, 21.122], [8.321, 8.634, 14.716], [3.466, 9.258, 24.281], [6.286, 6.457, 15.948], [8.714, 1.667, 23.161], [-0.18, 0.624, 19.169], [1.404, 2.095, 16.492], [6.887, 0.453, 19.287], [3.474, 5.63, 21.961], [3.151, 8.974, 19.916], [1.713, 1.671, 23.143], [8.997, 4.744, 17.791], [1.702, 7.165, 21.764], [6.825, 5.746, 17.738], [8.576, 10.056, 18.251], [3.593, 5.923, 16.221], [5.385, 1.955, 19.331], [1.86, 2.714, 21.234], [5.224, 4.644, 22.458], [5.205, 9.912, 18.796], [-0.047, 0.333, 22.988], [5.204, 7.164, 21.759], [3.463, 6.816, 23.702], [7.032, 6.306, 19.907], [-0.041, 9.253, 24.29], [5.049, 7.109, 18.118], [4.604, 7.799, 16.095], [6.953, 9.256, 24.29], [0.776, 8.753, 15.481], [1.723, 4.641, 22.46], [-0.036, 6.813, 23.708], [7.002, 1.173, 21.188], [6.979, 5.628, 21.961], [-0.043, 3.72, 20.713], [1.475, 6.504, 18.159], [1.402, 4.195, 16.742], [5.212, 9.736, 22.429], [5.266, 2.613, 17.257], [-0.019, 8.984, 19.713], [0.374, 4.647, 18.691], [8.59, 7.848, 19.701], [5.27, 2.71, 21.372], [1.71, 8.067, 23.57], [6.999, 3.729, 20.936], [9.76, 2.22, 15.835], [1.636, 1.271, 19.764], [8.716, 7.16, 21.763], [8.707, 9.731, 22.444], [1.575, 7.748, 19.79], [1.74, 8.114, 13.693], [4.572, 0.291, 14.394], [7.648, 9.955, 16.366], [3.015, 8.908, 16.99], [3.464, 4.273, 13.583], [5.838, 4.533, 14.46], [0.817, 6.309, 14.12], [0.1, 2.526, 18.142], [3.694, 8.213, 14.31], [4.951, 2.481, 15.339], [9.517, 2.295, 13.54], [1.471, 3.384, 12.012], [9.662, 6.969, 15.86], [7.847, 0.648, 14.467], [0.946, 0.114, 17.426], [3.465, 0.531, 19.12], [2.145, 5.107, 15.038], [5.075, 4.454, 18.159]]}, "run_times": ["melt and quench of 2 cells with the learned potential PET-MAD, 64 runs (162 atoms): 3,182 to 5,678 s each on 4 vCPUs (AMD EPYC, Intel Xeon).", "r²SCAN relaxation, 128 runs (162 atoms): 132 to 921 s each on 16 vCPUs (AMD EPYC, Intel Xeon).", "HSE06 single point, 4 runs (162 atoms): 503 to 770 s each on 16 vCPUs (AMD EPYC)."]}